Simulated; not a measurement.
{"formula": "In2TeS4", "space_group": "I4/m", "property": "lattice thermal conductivity", "of": {"temperature_K": 300}, "method": {"name": "the phonons' Boltzmann equation with three-phonon, four-phonon and isotope scattering, and wave-like tunnelling between branches, on forces from r²SCAN+rVV10", "program": "The DFT code, phono3py 4.13 and FourPhonon 1.3, with our own scripts for the force constants", "known_error": "In our test of r²SCAN near 300 K on 44 crystals that are bonded in three dimensions, it lay typically 13% above single crystals' measured values and 50% above polycrystals', and one in ten was off by a factor of 2."}, "notes": ["The crystal is taken as perfectly ordered, and any mixing of its elements on one kind of site, as in a solid solution, would usually lower the conductivity, and greatly if their masses differ widely.", "The conductivity is a mean over directions, for the perfect lattice as it is at 0 K, whether or not that survives to this temperature.", "The force constants were fitted to the forces in 148 randomly displaced supercells, with Born charges found by perturbation theory with r²SCAN.", "The strongest bonds set the cubic forces' share, which says little of a loosely held atom.", "The carriers' medians are weighted by the heat that each mode carries, and that of the free path needn't be the product of the other two. These medians follow whichever modes still carry the heat, so more scattering can raise them.", "Branches are counted from the lowest at each wavevector.", "The phonons' mesh has 1,782 wavevectors, and a listed mode's share of the heat is that of all its equivalent wavevectors together. The modes nearest Γ also stand for the longer waves that the mesh misses, so their shares, and those of the lowest frequencies, depend on the mesh.", "Tunnelling between branches is in the conductivity, and is left out of the shares of the heat and of the medians.", "The grains' walls are taken to scatter every phonon. The values by axis within one grain have the bulk crystal's tunnelling.", "Wavevectors q are in the reciprocal axes of the conventional cell.", "The values leave out spin–orbit coupling.", "The remaining notes are on the crystal's structure and ground state.", "The gap in r²SCAN+rVV10 is typically 20 to 30% too narrow, by our tests."], "structure": {"cell": {"a": 7.276, "c": 6.757}, "sites": [["In", "4d", 0, 0.5, 0.25], ["Te", "2a", 0, 0, 0], ["S", "8h", 0.1811, 0.3242, 0]], "relaxed_in": "r²SCAN+rVV10", "starting_structure": "a calculated one from the Alexandria database"}, "values": {"conductivity_W_per_m_K": 4.1, "conductivity_by_axis_W_per_m_K": {"a": 3.9, "b": 3.9, "c": 4.5}, "isotopically_pure_conductivity_W_per_m_K": 4.1, "conductivity_in_100_nm_grains_W_per_m_K": 2.5, "conductivity_by_axis_within_one_100_nm_grain_W_per_m_K": {"a": 2.5, "b": 2.5, "c": 2.7}, "frequency_below_which_heat_is_carried_in_100_nm_grains_cm-1": {"50%": 49, "90%": 118}, "percent_of_heat_by_the_lowest_three_branches_in_100_nm_grains": 59, "lattice_thermal_diffusivity_mm2_per_s": 2.7, "isochoric_heat_capacity_MJ_per_m3_K": 1.5, "heat_carriers": {"median_free_path_nm": 48, "median_speed_km_per_s": 1.9, "median_lifetime_ps": 23, "percent_of_heat_capacity_that_carries_half_the_heat": 1.2}, "frequency_below_which_heat_is_carried_cm-1": {"50%": 37, "90%": 91}, "percent_of_heat_by_frequency_cm-1": {"0 to 20": 21, "20 to 40": 34, "40 to 60": 18, "60 to 80": 12, "80 to 100": 6, "100 to 120": 2, "120 to 140": 2, "over 140": 4}, "percent_of_heat_by_branch": {"1": 22, "2": 27, "3": 23, "4": 3, "5": 9, "6": 4, "7 to 21": 12}, "modes_that_carry_the_most_heat": [{"branch": 2, "at": "q = (1/9, 0, 1/11)", "equivalent_wavevectors": 8, "frequency_cm-1": 17, "speed_km_per_s": 2.5, "lifetime_ps": 130, "percent_of_heat": 3.4}, {"branch": 3, "at": "q = (1/9, 0, 0)", "equivalent_wavevectors": 4, "frequency_cm-1": 18, "speed_km_per_s": 3.4, "lifetime_ps": 110, "percent_of_heat": 3.3}, {"branch": 3, "at": "q = (1/9, 0, 1/11)", "equivalent_wavevectors": 8, "frequency_cm-1": 24, "speed_km_per_s": 3.7, "lifetime_ps": 54, "percent_of_heat": 3.0}, {"branch": 1, "at": "q = (1/9, 0, 0)", "equivalent_wavevectors": 4, "frequency_cm-1": 8, "speed_km_per_s": 1.7, "lifetime_ps": 260, "percent_of_heat": 1.8}, {"branch": 2, "at": "q = (1/9, 1/9, 1/11)", "equivalent_wavevectors": 8, "frequency_cm-1": 20, "speed_km_per_s": 2.3, "lifetime_ps": 90, "percent_of_heat": 1.8}, {"branch": 1, "at": "q = (1/9, 1/9, 1/11)", "equivalent_wavevectors": 8, "frequency_cm-1": 18, "speed_km_per_s": 2.3, "lifetime_ps": 86, "percent_of_heat": 1.7}, {"branch": 3, "at": "q = (1/9, 0, 2/11)", "equivalent_wavevectors": 8, "frequency_cm-1": 41, "speed_km_per_s": 3.9, "lifetime_ps": 33, "percent_of_heat": 1.6}, {"branch": 3, "at": "q = (0, 0, 1/11)", "equivalent_wavevectors": 2, "frequency_cm-1": 21, "speed_km_per_s": 4.5, "lifetime_ps": 75, "percent_of_heat": 1.6}], "heat_capacity_weighted_anharmonic_linewidth_percent_of_frequency": 2.9, "cubic_forces_at_classical_thermal_displacements_percent_of_harmonic": 18, "four_phonon_percent_of_heat_carrying_phonons_scattering": 10, "tunnelling_percent_of_conductivity": 3}, "ground_state": {"method": "r²SCAN+rVV10", "program": "dft", "energy_above_hull_meV_per_atom": 48, "magnetic_order": "none"}, "notes_on_the_results": {"notes": ["The conductivity would be 12% higher without four-phonon scattering, and unchanged in the relaxation-time approximation.", "Our own correction for the longest sound waves, which phono3py's mesh samples poorly, gives 10% of the conductivity.", "Tunnelling isn't calculated again for the mean values without four-phonon scattering, with one isotope of each element and in grains, but is held at 0.11 W/(m K).", "By the fitted force constants, the lowest optical mode at Γ is 60 cm⁻¹, moving the atoms mostly perpendicular to c, with 88% of its kinetic energy on In and 12% on S; and the lowest mode of the waves that double the cell, at q = (1/2, 0, 1/2), is 36 cm⁻¹, moving the atoms mostly perpendicular to c, with 50% of its kinetic energy on In, 34% on Te and 15% on S. Under 40 cm⁻¹ the fit can be off by tens of cm⁻¹, and can hide a weak instability.", "A separate calculation of its harmonic spectrum, by frozen waves, found no imaginary mode at its own wavevectors."]}, "run_times": {"this_property": ["Drawing of randomly displaced supercells: 1 s on 4 vCPUs (AMD EPYC).", "r²SCAN+rVV10 single point, 76 runs: from 6 s (21 atoms, 12 k-points) to 69 s (21 atoms, 36 k-points) on 4 vCPUs, summing to 21 min.", "r²SCAN+rVV10 single point, 76 runs: from 5 s (28 atoms, 12 k-points) to 13 s (35 atoms, 12 k-points) on 16 vCPUs, summing to 10 min.", "r²SCAN DFPT permittivity and Born charges with their ground state (7 atoms, 96 k-points, further k-points of its own for the field's response): 15 s on 16 vCPUs (Intel Xeon).", "phono3py and FourPhonon, phonon Boltzmann transport with three-phonon scattering and randomly sampled four-phonon processes, after a fit of force constants to given forces (7 atoms, 1,782 three-phonon q-points): 4.6 min on 16 vCPUs (Intel Xeon).", "Together these used 5.5 vCPU-hours."]}}